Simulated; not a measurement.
{"formula": "CaSn7", "space_group": "Fm-3m", "property": "Bader charges", "method": {"name": "r²SCAN, with Bader's analysis of the density", "program": "our DFT code", "known_error": "In our tests on over 100 crystals, our DFT code's and VASP's mean charges of an element differed by 0.01 e in the median, and by about 0.3 e at most, in perchlorates, where our DFT code's match a calculation with all the electrons."}, "notes": ["Sites are numbered by element in the order of the structure's list, and are given only where an element's atoms differ by 0.05 e or more.", "A Bader charge is not an oxidation state: in a salt it's usually smaller, and in an alloy it also counts how the atoms share the space.", "Our own script averages the atoms' charges, and gives any maximum of the density on a bond between two like atoms of a non-metal or metalloid to those atoms.", "Electrons between the atoms, as in an electride, count as an atom's unless the density has a maximum there.", "The values leave out spin–orbit coupling.", "The remaining notes are on the crystal's structure and ground state.", "r²SCAN puts grey tin, the reference for Sn, about 0.1 eV per atom too far below white tin, the metal (against the real difference in Mehl et al., arXiv:2010.07168). So a metal's formation energy can be about 0.1 eV too high for each Sn atom, as our fit to measured intermetallics also finds, with a wide scatter. That changes its energy above the hull only where elemental Sn is a competing phase."], "values": {"mean_charges_e": {"Ca": 1.33, "Sn": -0.19}, "charges_of_unlike_sites_e": {"Sn1": 0.12, "Sn2": -0.24}, "mean_basin_volumes_Å3": {"Ca": 14.6, "Sn": 28.8}}, "structure": {"cell": {"a": 9.528}, "sites": [["Ca", "4a", 0, 0, 0], ["Sn", "4b", 0.5, 0.5, 0.5], ["Sn", "24d", 0, 0.25, 0.25]], "relaxed_in": "r²SCAN", "starting_structure": "a calculated one from the Alexandria database"}, "ground_state": {"method": "r²SCAN", "program": "our DFT code", "energy_above_hull_meV_per_atom": 175, "magnetic_order": "none"}, "run_times": {"this_property": ["Our DFT code, r²SCAN single point with Bader charges (8 atoms, 432 k-points): 11 s on 4 vCPUs (AMD EPYC)."]}}